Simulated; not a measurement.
{"formula": "In2SnTe4", "space_group": "I-4", "property": "Seebeck coefficient against doping and temperature", "of": {"carriers": "electrons"}, "method": {"name": "Boltzmann equation at a constant relaxation time, on HSE06's bands with spin–orbit coupling, as our own script fitted them to its levels and r²SCAN's", "program": "The DFT code and BoltzTraP2 26.3.1", "known_error": "In our tests on 16 doped crystals with gaps under 1 eV in r²SCAN, it missed 66 measured coefficients by 20 μV/K in the median, and nine in ten by under 70."}, "notes": ["BoltzTraP2 interpolated the bands from 433 k-points that symmetry leaves distinct, and misses further points near the edges by about 1 meV.", "Each mass is that of one parabolic band with as many electrons and the same conductivity or Seebeck coefficient. Those are of the electrons alone, and count the undoped crystal's own among them.", "The values without an axis are for grains of all orientations side by side.", "While one sign of carrier conducts, the coefficient depends on how the relaxation time changes with energy, and not on its length. The second set of values has scattering in proportion to the density of states, which in doped crystals missed measurements by more, nearly always falling short, and sometimes had the wrong sign.", "Doping only moves the Fermi level in the static crystal's bands, which is crude at 10²¹ per cm³. Phonon drag and polarons are left out, and whether the crystal can be so doped or so heated isn't calculated."], "caution": "Some of these results are doubtful; see the notes after them.", "values": {"net_doping_per_cm3": [1e+18, 1e+19, 1e+20, 1e+21], "seebeck_coefficient_microvolt_per_K": {"300 K": [-356, -168, -47, null], "600 K": [-437, -252, -102, -89], "900 K": [-184, -308, -167, -108]}, "seebeck_coefficient_with_scattering_by_density_of_states_microvolt_per_K": {"300 K": [-313, -129, -21, null], "600 K": [-391, -200, -43, 32], "900 K": [-356, -244, -73, 24]}, "seebeck_coefficient_by_axis_microvolt_per_K": {"a": {"300 K": [-365, -176, -52, null], "600 K": [-441, -262, -112, -98], "900 K": [-54, -314, -184, -120]}, "c": {"300 K": [-348, -161, -42, null], "600 K": [-433, -242, -89, -71], "900 K": [-402, -302, -145, -85]}}, "conductivity_over_relaxation_time_1e18_per_ohm_m_s": {"300 K": [0.082, 0.82, 7.4, null], "600 K": [0.08, 0.79, 7.0, 42], "900 K": [0.2, 0.73, 6.3, 40]}, "conductivity_over_relaxation_time_by_axis_1e18_per_ohm_m_s": {"a": {"300 K": [0.056, 0.59, 6.0, null], "600 K": [0.06, 0.59, 5.7, 42], "900 K": [0.18, 0.59, 5.3, 40]}, "c": {"300 K": [0.13, 1.3, 10, null], "600 K": [0.12, 1.2, 9.5, 43], "900 K": [0.22, 1.0, 8.2, 39]}}, "undoped_seebeck_coefficient_microvolt_per_K": {"600 K": -79, "900 K": -56}, "undoped_seebeck_coefficient_with_scattering_by_density_of_states_microvolt_per_K": {"600 K": -537, "900 K": -362}, "undoped_seebeck_coefficient_by_axis_microvolt_per_K": {"a": {"600 K": 163, "900 K": 104}, "c": {"600 K": -566, "900 K": -399}}, "undoped_conductivity_over_relaxation_time_1e18_per_ohm_m_s": {"600 K": 0.012, "900 K": 0.17}, "undoped_conductivity_over_relaxation_time_by_axis_1e18_per_ohm_m_s": {"a": {"600 K": 0.012, "900 K": 0.18}, "c": {"600 K": 0.011, "900 K": 0.16}}, "undoped_carriers_of_each_sign_per_cm3": {"600 K": 9e+16, "900 K": 1.5e+18}, "fermi_level_above_the_conduction_band_bottom_eV": {"300 K": [-0.04, 0.03, 0.21, null], "600 K": [-0.14, -0.01, 0.2, 0.49], "900 K": [-0.21, -0.08, 0.15, 0.47]}, "conductivity_mass_in_electron_masses": {"300 K": [0.34, 0.34, 0.38, null], "600 K": [0.36, 0.36, 0.4, 0.67], "900 K": [0.39, 0.4, 0.45, 0.71]}, "seebeck_mass_in_electron_masses": {"300 K": [0.34, 0.34, 0.34, null], "600 K": [0.34, 0.34, 0.39, 1.6], "900 K": [0.4, 0.41, 0.52, 1.3]}, "highest_power_factor_over_relaxation_time_1e10_W_per_m_K2_s": {"300 K": 16, "600 K": 33, "900 K": 47}, "doping_at_that_power_factor_per_cm3": {"300 K": 9e+20, "600 K": 1e+21, "900 K": 1e+21}, "seebeck_coefficient_at_that_power_factor_microvolt_per_K": {"300 K": -62, "600 K": -89, "900 K": -108}, "with_a_coefficient_of_at_least_100_microvolt_per_K": {"highest_power_factor_over_relaxation_time_1e10_W_per_m_K2_s": {"300 K": 2.4, "600 K": 7.2}, "doping_at_that_power_factor_per_cm3": {"300 K": 2e+19, "600 K": 1e+20}, "seebeck_coefficient_at_that_power_factor_microvolt_per_K": {"300 K": -136, "600 K": -100}}, "gap_of_these_bands_eV": 0.66}, "structure": {"cell": {"a": 7.308, "c": 9.256}, "sites": [["In", "2a", 0, 0, 0], ["In", "2c", 0, 0.5, 0.25], ["Sn", "2b", 0, 0, 0.5], ["Te", "8g", 0.2224, 0.2401, 0.8422]], "relaxed_in": "r²SCAN+rVV10", "starting_structure": "a calculated one from the Open Quantum Materials Database"}, "ground_state": {"method": "r²SCAN+rVV10", "program": "dft", "energy_above_hull_meV_per_atom": 94, "magnetic_order": "none"}, "notes_on_the_results": {"notes": ["The bands are r²SCAN's, corrected by a fit to HSE06's own levels at 39 k-points. Near the edges the fit misses a point that is left out of it by about 3 meV, on average.", "The bands have a gap of 0.66 eV, against a gap of 0.44 eV in r²SCAN with spin–orbit coupling. HSE06 was made self-consistent on a thin k-mesh, which can widen a narrow gap by about 0.05 eV.", "Within 0.3 eV of their bottom, the conduction bands have minima at the zone-boundary point k = (0, 0, 1) (one valley). Here k is in the reciprocal axes of the conventional cell. Valleys with a barrier of under 15 meV between them count as one.", "The undoped crystal's own electrons and holes change the coefficient by 10 μV/K or more up to 10¹⁹ per cm³ at 900 K, and the second set's often at heavier doping and lower temperature too. Those values hang on the gap, and on giving electrons and holes the same relaxation time.", "The undoped values hang on the gap, and the coefficient above all on the assumption that electrons and holes have the same relaxation time. At 600 K they hold only for a perfect crystal, since a real one's defects can outnumber so few carriers. At 300 K the gap is too wide for the sums to give them.", "A null Seebeck coefficient at one doping is where the Fermi level would lie over 0.5 eV beyond the gap, which wasn't calculated.", "The highest power factor is sought among the dopings of 10¹⁷ to 10²¹ per cm³ that give the coefficient the carriers' own sign, and leave the Fermi level within 0.5 eV of the gap. At 300, 600 and 900 K it is still rising at one of those limits. At 300 and 600 K its coefficient is under 100 μV/K in size, so the carriers' own conduction of heat would leave a poor thermoelectric.", "The remaining notes are on the crystal's structure and ground state.", "The crystal's relaxation moved far from the starting structure.", "In r²SCAN+rVV10, a gap as narrow as this crystal's is often half the real one, or less."]}, "run_times": {"this_property": ["r²SCAN single point, 2 runs (7 atoms): 7 s (4×4×4 k-mesh) and 10 s (144 k-points) on 4 vCPUs (AMD EPYC).", "r²SCAN single point with band energies, 2 runs (7 atoms, 108 k-points): 13 s (bands at 10 k-points) and 25 s (bands at 78 k-points) on 4 vCPUs (AMD EPYC).", "r²SCAN+SOC single point with band energies, 8 runs (7 atoms, 72 k-points): from 9 s (bands at 24 k-points) to 63 s (bands at 129 k-points) on 16 vCPUs, summing to 5.1 min.", "r²SCAN+SOC single point with band energies (7 atoms, 72 k-points, bands at 3 k-points): 64 s on 4 vCPUs (Intel Xeon).", "Gaussian-process model of a hybrid's correction to the bands, 3 runs: 2 s each on 4 vCPUs (Intel Xeon), summing to 6 s.", "HSE06+SOC single point with band energies, 2 runs (7 atoms, 16 k-points, light settings): 4.9 min (bands at 15 k-points) and 9.0 min (bands at 19 k-points) on 16 vCPUs (Intel Xeon).", "BoltzTraP2, band interpolation and Boltzmann transport (7 atoms, 10 bands, 433 irreducible k-points): 12 s on 4 vCPUs (Intel Xeon).", "BoltzTraP2, band interpolation and search for valleys (7 atoms, 10 bands, 433 irreducible k-points): 9 s on 4 vCPUs (Intel Xeon).", "Together these used 5.2 vCPU-hours."]}}